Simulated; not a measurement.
{"formula": "Sr3Ag2", "space_group": "R-3", "property": "surface energy and work function", "of": {"face": "(0 0 0 1)", "terminations": ["Sr, with 3 Sr at 1.34 Å beneath it as cut", "3 Sr, with 3 Ag at 0.60 Å beneath it as cut"]}, "method": {"name": "r²SCAN on a slab", "program": "dft", "known_error": "In our r²SCAN tests, work functions were 0.2 eV too low on average and up to 0.7 (37 faces of 16 crystals), and five elements' mean surface energies within 21% of measurement; compounds' are untested."}, "notes": ["The surface stress is rough: in our test on one face of a metal, it went from 0.8 to 1.9 N/m with the mesh and the thickness.", "The slab's two sides differ, so its energy and stress are their means, and any pair of numbers is in the order of the terminations.", "The slab is bare and stoichiometric. A learned potential (PET-OMat) chose its cut and starting positions, from which r²SCAN relaxed it, with its middle held. A reconstruction may have been missed, and no other thickness was tried."], "caution": "The crystal's structure or ground state is in some doubt; see the notes after the results.", "values": {"mean_surface_energy_J_per_m2": 0.5, "work_function_eV": [2.61, 2.64], "mean_tensile_surface_stress_averaged_over_directions_N_per_m": 0.4, "outer_atoms_move_out_from_slab_middle_A": [{"Sr": 0.06}, {"Sr": -0.06}]}, "structure": {"cell": {"a": 10.006, "c": 18.578}, "sites": [["Sr", "3a", 0, 0, 0], ["Sr", "6c", 0, 0, 0.2067], ["Sr", "18f", 0.0191, 0.2598, 0.5943], ["Ag", "18f", 0.0259, 0.6006, 0.5618]], "relaxed_in": "r²SCAN", "starting_structure": "a measured one from the Crystallography Open Database", "slab": {"atoms": 30, "thickness_A": 12.4, "surface_cell": {"a": 10.01, "b": 10.01, "gamma": 120.0}}}, "ground_state": {"method": "r²SCAN", "program": "dft", "energy_above_hull_meV_per_atom": 0, "magnetic_order": "none"}, "notes_on_the_results": {"notes": ["The cut breaks 10.4 Sr–Ag (3.41 Å) and 8.1 Sr–Sr (3.84 to 4.20 Å) bonds per nm², for the two new faces together.", "Another cut of this face gives 0.49 J/m².", "The remaining notes are on the crystal's structure and ground state.", "Learned potentials relaxed some other structures of this formula and put them higher, and DFT didn't calculate them, so one may still be lower."]}, "run_times": {"this_property": ["The learned potential PET-OMat, first guess at the structure, which DFT may not use (15 atoms): 8 s on 4 vCPUs (Intel Xeon).", "The learned potential PET-OMat, screening and relaxations of candidate slabs, 3 runs (at most 112 atoms): from 59 s (1 face) to 2.9 min (15 faces) on 16 vCPUs, summing to 4.9 min.", "r²SCAN relaxation in a fixed cell (30 atoms, 25 k-points, cell with vacuum, 4 steps): 63 s on 16 vCPUs (AMD EPYC).", "r²SCAN single point, 2 runs: 2.5 min (15 atoms, 441 k-points) and 3.2 min (30 atoms, 49 k-points, cell with vacuum) on 4 vCPUs (Intel Xeon 6975P-C).", "r²SCAN single point (30 atoms, 264 k-points): 2.8 min on 16 vCPUs (Intel Xeon).", "r²SCAN relaxation in a fixed cell, 5 runs (cell with vacuum): from 42 s (30 atoms, 16 k-points, 4 steps) to 3.0 min (60 atoms, 12 k-points, 5 steps) on 16 vCPUs (AMD EPYC), summing to 9.6 min.", "r²SCAN single point, 8 runs: from 41 s (30 atoms, 36 k-points, cell with vacuum) to 3.0 min (60 atoms, 24 k-points, cell with vacuum) on 16 vCPUs (AMD EPYC), summing to 14 min.", "Together these used 8.9 vCPU-hours.", "These runs were for 6 cuts of its faces together."]}}